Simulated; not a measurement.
{"material": "amorphous SiO₂/largely crystalline HfO₂ with an oxide layer of 75% Dy and 25% B", "family": "dipole layers between amorphous silica and largely crystalline hafnia", "design": {"dopant": "Dy", "codopant": "B", "share": 25}, "added_cations_1e14_per_cm2": {"B": 1.81, "Dy": 5.44}, "method": "Learned potentials made this structure. NEP89 quenched the two films, and PET-MAD relaxed them, and then, with every mass set to 25 u, melted the middle of the stack at 5000 K, held it at 3200 K for 4.5 ps, cooled it to 1400 K in 9 ps and then to 100 K, and relaxed it. r²SCAN in our DFT code at 500 eV (PAW, Γ point, dipole correction) then relaxed it for up to 12 steps, towards 0.12 eV/Å. Atoms tagged 0 stayed where the potentials put them, and those tagged 2 moved as one body. The undoped stacks' and crystalline oxides' values were calculated beforehand in our DFT code, with the same PAW files. A threshold shift is the vacuum step of a blank, which is the same stack with a layer of HfO₂, less this stack's. The learned potential is poor for open 4f shells, so it melted Y in place of Dy, and only the DFT relaxation tells the two apart. There Dy is trivalent, with its 4f electrons held in the core, so their levels are left out of the gap.", "check_against_measurements": "This method missed its check: for six elements, differences between mean shifts were 0.32 V off, where 0.25 was allowed and predicting no change gives 0.44. That supports a large change's direction, and not its size. The other quantities are unchecked. No measured shift was compared for B. Measured with Dy alone, in other stacks: about −0.25 V from a 1 nm cap, of which an unknown share reached the interface (Van Elshocht et al., Journal of Vacuum Science and Technology B 27, 209, 2009).", "limits": "There is no silicon channel, gate metal or fixed charge, and the layer was put at the interface by hand. The potentials have no explicit long-range electrostatics. PET-MAD's energies favour large dipoles more than r²SCAN's do, so it probably exaggerates differences between layers. The slab's free faces can set its gap. The melt's height is fixed by an assumed volume for each oxide, which the added thickness mostly repeats.", "note": "This is one small glass. Its step scatters from glass to glass by 0.6 to 1.2 V, depending on the layer, so only the mean of many is a prediction. A state's shares are as our DFT code divides it among the atoms, and another division would give other shares.", "caution": "Some of these results are doubtful; see the notes after them.", "zero_of_the_shifts": "The blank only adds HfO₂ to HfO₂, which should shift nothing, yet its vacuum step lies 0.26 ± 0.05 V from that of the stack with no layer, for an unknown cause. So the zero of these shifts is unsure by about that much, and those from the blank were mostly more negative than the measured ones. This layer's mean shift is negative from the blank and positive from the stack with no layer, so the calculation doesn't show which way it moves a threshold.", "threshold_shift_of_all_cells_V": {"mean": -0.259, "standard_error": 0.069, "cells": 128, "mean_from_the_stack_with_no_layer": 0.006}, "r2SCAN": {"vacuum_step_hafnia_less_silica_eV": -1.374, "slab_gap_eV": 4.03, "highest_filled_state_shares": {"O": 0.94, "Si": 0.01, "Hf": 0.0, "Dy": 0.03, "B": 0.02}, "lowest_empty_state_shares": {"O": 0.46, "Si": 0.02, "Hf": 0.4, "Dy": 0.12, "B": 0.0}, "threshold_shift_V": 0.084, "largest_force_left_eV_per_angstrom": 0.191, "dopants": {"B": {"effective_coordination_number": 2.95, "oxygen_bond_angstrom": 1.372, "share_of_its_oxygens_on_Si": 0.33, "share_of_its_oxygens_on_Hf": 0.33}, "Dy": {"effective_coordination_number": 5.27, "oxygen_bond_angstrom": 2.25, "share_of_its_oxygens_on_Si": 0.38, "share_of_its_oxygens_on_Hf": 0.58}}, "Si_O_Si_bridges": 43, "oxygens_on_one_Si": 10, "O_O_bonds": 0}, "structure_from_the_learned_potentials": {"cell_angstrom": [10.5, 10.5, 29.0], "elements": "O Si O Si O O O Si Si Si Si O O O O O O O Si O O O O O O O O Si Si O O O Si Si Si Si O O O O O Si O Si Si O O Si O O O Si Si Si O O Si O O O O O O O O O O Si Si O O Si O O O Hf Hf O O O O Hf Hf O O Hf O O O Hf Hf O Hf O O O O O O Hf Hf Hf O Hf Hf O O O O O O O O O Hf Hf Hf O O O O Hf Hf O O O Hf O O Hf O Hf Hf O Hf O O O O Hf O O O O O O O Dy B O Dy O Dy O Dy O O Dy B Dy O O O O", "tags": "00011100100010000111001100100010110000110000111000011111110011111011111012211122112222122111112111222211121111111112222122222211112121212212222211111111111111111111", "positions_angstrom": [[5.39, 8.342, 5.873], [2.246, 3.444, 5.957], [2.34, 6.485, 7.941], [3.511, 8.906, 10.998], [0.434, 5.194, 11.766], [8.455, 6.056, 17.803], [1.194, 2.421, 5.239], [0.856, 8.887, 6.455], [7.902, 3.617, 9.849], [4.861, 2.137, 6.571], [2.404, 6.354, 6.312], [0.125, 1.775, 7.564], [9.806, 8.847, 10.32], [1.341, 10.381, 6.018], [5.27, 7.155, 8.188], [6.27, 3.005, 6.583], [5.158, 4.375, 8.432], [4.062, 3.303, 10.647], [1.828, 1.251, 11.164], [3.121, 5.231, 12.183], [3.773, 2.955, 5.664], [7.704, 4.504, 8.467], [8.722, 9.027, 13.044], [4.261, 3.254, 13.532], [3.962, 6.274, 5.943], [1.108, 8.76, 8.053], [2.395, 8.052, 10.174], [6.443, 4.4, 7.436], [5.823, 9.786, 6.486], [7.312, 9.922, 5.898], [7.629, 10.153, 10.739], [1.628, 7.661, 5.717], [10.198, 4.638, 13.189], [9.43, 1.891, 11.816], [0.986, 2.712, 8.544], [5.941, 8.342, 9.044], [6.418, 5.698, 6.444], [5.719, 9.681, 8.115], [2.823, 10.411, 11.217], [2.362, 7.312, 16.298], [4.353, 1.982, 8.122], [0.433, 1.247, 6.061], [5.031, 0.62, 6.013], [8.786, 10.09, 6.45], [1.553, 7.953, 15.068], [4.974, 8.743, 10.307], [3.642, 8.018, 12.329], [1.553, 7.498, 8.954], [9.752, 8.802, 6.187], [9.444, 0.815, 5.598], [1.853, 4.984, 5.622], [3.496, 3.597, 12.187], [10.308, 5.103, 10.234], [3.257, 6.616, 13.062], [0.275, 0.979, 11.624], [1.7, 7.096, 13.632], [7.69, 10.139, 12.385], [6.457, 2.85, 9.976], [0.121, 3.906, 9.191], [8.699, 10.322, 8.066], [7.521, 8.132, 9.228], [8.712, 4.902, 10.584], [0.18, 0.472, 14.864], [0.358, 6.52, 9.634], [1.726, 1.788, 9.638], [2.088, 3.343, 7.556], [0.367, 4.25, 14.633], [8.53, 9.428, 9.54], [4.935, 3.046, 9.327], [8.861, 2.37, 10.354], [2.247, 2.497, 12.127], [5.295, 6.881, 6.586], [6.935, 9.458, 15.38], [7.821, 0.568, 23.757], [7.493, 9.318, 21.943], [4.699, 5.805, 19.696], [7.38, 0.43, 18.154], [0.847, 7.554, 19.977], [10.262, 0.573, 23.706], [4.964, 9.324, 21.747], [8.653, 3.883, 16.409], [2.218, 4.034, 18.259], [1.13, 4.068, 22.232], [2.57, 4.067, 23.759], [5.011, 7.572, 23.705], [8.967, 5.818, 23.332], [6.117, 7.53, 20.154], [7.821, 4.068, 23.761], [2.244, 2.318, 21.944], [10.04, 2.357, 19.686], [7.311, 7.603, 18.532], [2.011, 9.479, 14.784], [7.128, 4.19, 17.707], [6.142, 0.556, 20.083], [2.571, 0.567, 23.758], [5.66, 4.022, 16.361], [8.63, 9.084, 17.879], [0.891, 0.594, 20.034], [7.493, 2.319, 21.945], [3.715, 5.817, 23.333], [3.716, 9.316, 23.332], [6.38, 4.069, 22.234], [3.598, 4.005, 19.802], [9.888, 5.71, 19.527], [9.993, 9.286, 19.541], [2.243, 9.318, 21.944], [5.892, 6.09, 17.979], [6.109, 9.282, 18.186], [8.836, 7.523, 19.888], [0.808, 4.081, 20.087], [0.728, 2.399, 18.013], [6.103, 4.168, 19.962], [3.608, 0.623, 19.882], [8.659, 1.007, 16.695], [4.883, 2.33, 19.602], [1.13, 0.568, 22.233], [8.967, 2.318, 23.334], [10.262, 4.073, 23.702], [10.216, 2.325, 21.748], [8.865, 0.641, 19.527], [7.822, 7.568, 23.758], [1.131, 7.568, 22.23], [8.966, 9.318, 23.333], [2.571, 7.566, 23.756], [10.215, 9.327, 21.747], [10.214, 5.827, 21.747], [4.71, 9.395, 19.663], [0.834, 9.381, 18.056], [8.821, 3.911, 19.301], [2.182, 7.703, 18.39], [2.243, 5.817, 21.944], [2.219, 0.58, 18.34], [6.38, 7.568, 22.232], [2.767, 4.123, 16.354], [6.38, 0.567, 22.232], [3.216, 5.886, 18.25], [7.494, 5.817, 21.946], [10.262, 7.573, 23.703], [3.33, 9.382, 18.082], [3.716, 2.317, 23.334], [4.966, 2.324, 21.75], [5.011, 4.072, 23.705], [5.012, 0.57, 23.704], [4.964, 5.827, 21.749], [0.613, 5.623, 17.922], [5.312, 0.67, 15.139], [10.447, 7.861, 15.378], [4.202, 2.427, 15.554], [1.457, 0.15, 15.253], [9.328, 5.961, 13.554], [4.26, 5.743, 16.227], [6.445, 2.247, 18.172], [9.006, 9.608, 15.534], [8.384, 1.078, 12.725], [10.115, 7.679, 12.176], [4.242, 6.442, 14.272], [3.608, 7.648, 19.892], [9.816, 5.735, 15.983], [6.136, 10.257, 14.599], [10.217, 2.374, 15.938], [2.114, 0.983, 16.121], [9.611, 3.208, 12.73], [3.488, 2.231, 18.01], [6.282, 10.14, 13.175]]}, "structure_after_r2SCAN": {"cell_angstrom": [10.5, 10.5, 29.0], "elements": "O Si O Si O O O Si Si Si Si O O O O O O O Si O O O O O O O O Si Si O O O Si Si Si Si O O O O O Si O Si Si O O Si O O O Si Si Si O O Si O O O O O O O O O O Si Si O O Si O O O Hf Hf O O O O Hf Hf O O Hf O O O Hf Hf O Hf O O O O O O Hf Hf Hf O Hf Hf O O O O O O O O O Hf Hf Hf O O O O Hf Hf O O O Hf O O Hf O Hf Hf O Hf O O O O Hf O O O O O O O Dy B O Dy O Dy O Dy O O Dy B Dy O O O O", "tags": "00011100100010000111001100100010110000110000111000011111110011111011111012211122112222122111112111222211121111111112222122222211112121212212222211111111111111111111", "positions_angstrom": [[5.39, 8.342, 5.873], [2.246, 3.444, 5.957], [2.34, 6.485, 7.941], [3.515, 8.982, 10.94], [0.503, 5.141, 11.636], [8.583, 6.122, 17.423], [1.194, 2.421, 5.239], [0.856, 8.887, 6.455], [7.888, 3.648, 9.863], [4.861, 2.137, 6.571], [2.404, 6.354, 6.312], [0.125, 1.775, 7.564], [9.798, 8.871, 10.308], [1.341, 10.381, 6.018], [5.27, 7.155, 8.188], [6.27, 3.005, 6.583], [5.158, 4.375, 8.432], [3.975, 3.239, 10.525], [1.825, 1.29, 11.144], [3.145, 5.278, 11.898], [3.773, 2.955, 5.664], [7.704, 4.504, 8.467], [8.674, 9.028, 12.972], [4.374, 3.367, 13.293], [3.962, 6.274, 5.943], [1.108, 8.76, 8.053], [2.381, 8.081, 10.175], [6.443, 4.4, 7.436], [5.823, 9.786, 6.486], [7.312, 9.922, 5.898], [7.622, 10.208, 10.681], [1.628, 7.661, 5.717], [10.269, 4.663, 13.034], [9.441, 1.894, 11.812], [0.986, 2.712, 8.544], [5.941, 8.342, 9.044], [6.418, 5.698, 6.444], [5.719, 9.681, 8.115], [2.829, 10.468, 11.186], [2.454, 7.378, 15.916], [4.353, 1.982, 8.122], [0.433, 1.247, 6.061], [5.031, 0.62, 6.013], [8.786, 10.09, 6.45], [1.691, 8.056, 14.693], [4.971, 8.807, 10.257], [3.745, 8.106, 12.246], [1.553, 7.498, 8.954], [9.752, 8.802, 6.187], [9.444, 0.815, 5.598], [1.853, 4.984, 5.622], [3.482, 3.648, 12.03], [10.29, 5.131, 10.166], [3.352, 6.631, 12.794], [0.271, 0.988, 11.564], [1.798, 7.11, 13.325], [7.675, 10.158, 12.312], [6.442, 2.884, 9.998], [0.121, 3.906, 9.191], [8.699, 10.322, 8.066], [7.52, 8.135, 9.233], [8.706, 4.936, 10.577], [0.384, 0.598, 14.388], [0.32, 6.555, 9.58], [1.733, 1.794, 9.618], [2.088, 3.343, 7.556], [0.609, 4.442, 14.397], [8.528, 9.438, 9.517], [4.942, 3.03, 9.293], [8.841, 2.409, 10.386], [2.22, 2.547, 12.11], [5.295, 6.881, 6.586], [7.136, 10.167, 15.374], [7.97, 0.659, 23.278], [7.641, 9.409, 21.465], [4.85, 5.905, 19.24], [7.5, 0.495, 17.524], [0.977, 7.648, 19.532], [10.41, 0.664, 23.228], [5.113, 9.415, 21.269], [8.826, 3.989, 15.995], [2.342, 4.123, 17.917], [1.279, 4.159, 21.754], [2.718, 4.158, 23.28], [5.16, 7.664, 23.227], [9.115, 5.909, 22.854], [6.255, 7.611, 19.696], [7.969, 4.159, 23.282], [2.392, 2.409, 21.466], [10.123, 2.396, 19.212], [7.446, 7.697, 18.093], [2.188, 9.567, 14.426], [7.284, 4.272, 17.274], [6.264, 0.648, 19.598], [2.719, 0.658, 23.28], [5.77, 4.094, 15.982], [8.778, 9.136, 17.364], [1.008, 0.672, 19.569], [7.642, 2.41, 21.467], [3.864, 5.908, 22.855], [3.865, 9.407, 22.854], [6.529, 4.16, 21.755], [3.764, 4.092, 19.393], [10.01, 5.798, 19.117], [10.105, 9.399, 19.07], [2.391, 9.409, 21.466], [6.03, 6.199, 17.521], [6.239, 9.338, 17.736], [8.966, 7.645, 19.447], [0.94, 4.176, 19.637], [0.893, 2.503, 17.609], [6.266, 4.248, 19.458], [3.731, 0.719, 19.445], [9.037, 1.172, 16.382], [5.05, 2.404, 19.138], [1.278, 0.659, 21.754], [9.115, 2.41, 22.856], [10.41, 4.164, 23.224], [10.364, 2.416, 21.27], [8.968, 0.694, 19.029], [7.97, 7.659, 23.279], [1.279, 7.659, 21.752], [9.115, 9.409, 22.854], [2.719, 7.658, 23.278], [10.363, 9.418, 21.268], [10.363, 5.918, 21.269], [4.85, 9.502, 19.2], [0.954, 9.471, 17.579], [8.958, 3.986, 18.87], [2.318, 7.8, 17.991], [2.392, 5.908, 21.465], [2.35, 0.67, 17.917], [6.529, 7.659, 21.754], [2.854, 4.22, 15.994], [6.528, 0.658, 21.753], [3.326, 5.976, 17.871], [7.642, 5.908, 21.468], [10.41, 7.664, 23.225], [3.456, 9.481, 17.642], [3.864, 2.408, 22.856], [5.114, 2.415, 21.271], [5.159, 4.163, 23.227], [5.16, 0.661, 23.226], [5.113, 5.918, 21.27], [0.746, 5.738, 17.527], [5.062, 0.648, 14.906], [10.564, 8.005, 14.864], [4.257, 2.548, 15.288], [1.634, 0.261, 14.834], [9.342, 5.958, 13.357], [4.378, 5.787, 15.878], [6.605, 2.303, 17.665], [9.249, 9.816, 15.162], [8.405, 1.064, 12.724], [10.146, 7.71, 12.146], [4.413, 6.392, 13.918], [3.754, 7.753, 19.456], [9.958, 5.877, 15.677], [6.121, 10.487, 14.476], [10.497, 2.52, 15.522], [2.228, 1.116, 15.722], [9.687, 3.17, 12.785], [3.627, 2.329, 17.603], [6.271, 10.138, 13.101]]}, "notes_on_the_results": {"known_limit": "Where our DFT code holds a lanthanide's 4f shell in the core, it uses pslibrary's PAW files with an added f projector. That projector was set by agreement with VASP, so a repeat in VASP isn't wholly independent. "}, "run_times": ["melt and quench of 2 cells with the learned potential PET-MAD, 64 runs (164 atoms): 3,274 to 5,510 s each on 4 vCPUs (AMD EPYC).", "r²SCAN relaxation in our DFT code, 128 runs (164 atoms): 138 to 979 s each on 16 vCPUs (AMD EPYC, Intel Xeon).", "HSE06 single point in our DFT code, 4 runs (164 atoms): 504 to 807 s each on 16 vCPUs (AMD EPYC)."]}